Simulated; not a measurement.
{"formula": "MgCo2V2O8", "space_group": "Pm", "property": "magnetic ordering temperature, exchange couplings and magnons", "method": {"name": "r²SCAN+U (U = 2.3 eV on Co and 1 eV on V) fit to collinear orders' energies, with a classical Monte Carlo", "program": "The DFT code and UppASD 6.0.2", "known_error": "On oxides and fluorides with a U it was mostly too low, and came within a quarter of the measured ordering temperature for 7 of 9 in our first test but only 1 of 11 in a second, where it gave 0.1 to 2 times the measured one, and it was far too high for a ferromagnetic iodide."}, "notes": ["These values belong to the calculated collinear order, which may well not be the real one, and another order would have others.", "The couplings are from the energies of collinear orders, with the relaxed crystal held. 23 runs were made, in cells of up to 26 atoms. The k-meshes have 30 to 60 points.", "The Curie–Weiss temperature is much rougher than an ordering temperature, and can have the wrong sign where couplings compete.", "A coupling's neighbours are the number of such pairs that an atom of its first site has, on average.", "With the same couplings, quantum spins S would have mean-field and Curie–Weiss temperatures (S + 1)/S times as large as these classical ones.", "With a U the couplings and magnons may still be too strong. Classical spins order too low, which can hide that in the temperature.", "The remaining notes are on the crystal's structure and ground state.", "The crystal's structure is within 0.1 Å of space group Amm2.", "In our tests on oxides, the gap in r²SCAN with a U missed measured ones by 0.5 eV on average, and was about as often too wide as too narrow.", "r²SCAN+U can choose the wrong magnetic order, or give one to a crystal that really has none.", "With a U, an order of the d orbitals can distort a crystal far more than it really does."], "caution": "Some of these results are doubtful; see the notes after them.", "values": {"curie_temperature_K": 4.7, "mean_field_temperature_K": 11, "curie_weiss_temperature_K": 11, "model_keeps_the_order": true, "magnon_bandwidth_meV": 4.3, "spin_wave_stiffness_meV_Å2": 3.5, "exchange_stiffness_pJ_per_m": 0.06, "mean_spins_with_what_they_induce_μB": {"Co": 3.0}, "chief_couplings": [{"pair": "Co–Co", "distance_Å": 3.07, "neighbours": 1, "J_meV": 1.73}, {"pair": "Co–Co", "distance_Å": 3.26, "neighbours": 1, "J_meV": 0.07}, {"pair": "Co–Co", "distance_Å": 5.13, "neighbours": 2, "J_meV": 0.04}, {"pair": "Co–Co", "distance_Å": 5.16, "neighbours": 2, "J_meV": -0.28}, {"pair": "Co–Co", "distance_Å": 5.63, "neighbours": 2, "J_meV": 0.13}, {"pair": "Co–Co", "distance_Å": 5.98, "neighbours": 2, "J_meV": 0.16}, {"pair": "Co–Co", "distance_Å": 6.01, "neighbours": 2, "J_meV": 0.21}, {"pair": "Co–Co", "distance_Å": 6.08, "neighbours": 2, "J_meV": 0.04}, {"pair": "Co–Co", "distance_Å": 6.1, "neighbours": 2, "J_meV": 0.1}, {"pair": "Co–Co", "distance_Å": 6.33, "neighbours": 2, "J_meV": -0.11}, {"pair": "Co–Co", "distance_Å": 6.41, "neighbours": 2, "J_meV": 0.16}, {"pair": "Co–Co", "distance_Å": 6.5, "neighbours": 2, "J_meV": 0.03}]}, "structure": {"cell": {"a": 5.134, "b": 6.327, "c": 5.16, "beta": 113.72}, "sites": [["Mg", "1a", 0, 0, 0], ["Co", "2c", 0.3364, 0.2573, 0.6582], ["V", "1a", 0.6822, 0, 0.3121], ["V", "1b", 0.982, 0.5, 0.0154], ["O", "1a", 0.0602, 0, 0.4213], ["O", "1a", 0.5731, 0, 0.9353], ["O", "1b", 0.1164, 0.5, 0.3783], ["O", "1b", 0.6186, 0.5, 0.8842], ["O", "2c", 0.0953, 0.2756, 0.9002], ["O", "2c", 0.566, 0.2089, 0.4245]], "relaxed_in": "r²SCAN+U (U = 2.3 eV on Co and 1 eV on V)", "starting_structure": "a calculated one from the Materials Project"}, "ground_state": {"method": "r²SCAN+U", "program": "dft", "energy_above_hull_meV_per_atom": 84, "magnetic_order": "ferromagnetic", "kind_of_order_is_decided_in_this_method": false}, "notes_on_the_results": {"notes": ["They are fitted to E = −Σ J e·e over pairs of unit vectors, so a positive J favours parallel spins. There are 12 couplings, out to 6.5 Å, which take in those of longer bonds. The fit misses the energies by 0.04 meV per spin, where those energies span 3.2 meV per spin. So large a misfit could hide weak couplings that matter, so the results are rough.", "All of one atom's couplings add up to: Co +2.76 meV.", "In the model this order is stable against every small turn, so no spiral, canting or other order lies lower.", "The magnons are from linear spin-wave theory without anisotropy. Their stiffness is the geometric mean of three principal values that run from 1.8 to 8.7 meV Å².", "The remaining notes are on the crystal's structure and ground state.", "The crystal's relaxation began in space group Amm2 with 13 atoms in the primitive cell, and didn't keep that symmetry.", "Another structure of this formula, one from the Materials Project in space group C2/m, lies 65 meV per atom below the crystal.", "The magnetic order is undecided, since the lowest states are too close to rank with confidence.", "The gap depends on the order: in r²SCAN+U and on the same k-points, another state, with opposed spins and no net moment, has a gap that is 0.06 eV wider."]}, "run_times": {"this_property": ["r²SCAN+U single point, 11 runs (spin-polarised): from 32 s (13 atoms, 60 k-points) to 91 s (26 atoms, 30 k-points) on 4 vCPUs (Intel Xeon), summing to 13 min.", "r²SCAN+U single point, 12 runs (26 atoms, 36 k-points, spin-polarised): 16 to 42 s each on 16 vCPUs (Intel Xeon), summing to 4.9 min.", "UppASD, classical Heisenberg Monte Carlo temperature scan with the model's ground state and spin waves (2 spins and 22 couplings per cell, supercells of some thousands of spins): 23 s on 16 vCPUs (AMD EPYC).", "Together these used 2.2 vCPU-hours."]}}